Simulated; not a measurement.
{"series": "β-Hydride elimination from X in Ti(OMe)3X, in the gas", "what_changes": "the ligand X", "about": "These values are gathered from the members' own records, and the series may have further members that aren't given here. A pair of members is compared in the methods that have both. The methods disagree on it if two put it in opposite orders, each by more than any stated margin, and it's otherwise too close to tell if one is within that margin. Signs are counted likewise. A percentage is null where the mean size is within the margin. Agreement between methods doesn't show that they're right.", "quantities": [{"quantity": "the reaction's enthalpy at 298 K, in kJ/mol", "methods_and_checks": ["Single points, in Gaussian bases, on PBE0-D3(BJ) structures, with shared vibrational and spin–orbit terms. CCSD(T) is in a triple-zeta basis, with MP2's correction to quadruple zeta. A member may never have been made. The check that follows covers only the members that are marked as within it. On 16 measured enthalpies of reductive elimination (of H2, CH4, SiH4 or a halogen, mostly from groups 13 and 14), ωB97M-V is off by a mean of 11 kJ/mol (3.7%), and passes the marks that were set beforehand."], "members": [{"member": "TiEt(OMe)3 (X = Et)", "ωB97M-V": 120.4, "PBE0-D3(BJ)": 138.0, "r²SCAN-D4": 133.6, "ωB97M(2)": 123.6, "CCSD(T)": 123.1}, {"member": "Ti(nPr)(OMe)3 (X = nPr, propyl)", "ωB97M-V": 109.3, "PBE0-D3(BJ)": 124.2, "r²SCAN-D4": 119.6, "ωB97M(2)": 113.4, "CCSD(T)": 114.6}, {"member": "Ti(iPr)(OMe)3 (X = iPr, isopropyl)", "ωB97M-V": 108.0, "PBE0-D3(BJ)": 123.5, "r²SCAN-D4": 119.4, "ωB97M(2)": 112.2, "CCSD(T)": 114.8}, {"member": "Ti(iBu)(OMe)3 (X = iBu, isobutyl)", "ωB97M-V": 102.1, "PBE0-D3(BJ)": 114.0, "r²SCAN-D4": 109.1, "ωB97M(2)": 106.4, "CCSD(T)": 109.7}, {"member": "Ti(tBu)(OMe)3 (X = tBu, tert-butyl)", "ωB97M-V": 101.9, "PBE0-D3(BJ)": 115.2, "r²SCAN-D4": 111.8, "ωB97M(2)": 107.4, "CCSD(T)": 112.3}, {"member": "Ti(vinyl)(OMe)3 (X = vinyl, vinyl)", "ωB97M-V": 172.6, "PBE0-D3(BJ)": 196.6, "r²SCAN-D4": 192.0, "ωB97M(2)": 172.0, "CCSD(T)": 173.3}, {"member": "Ti(NHMe)(OMe)3 (X = NHMe, methylamido)", "ωB97M-V": 186.1, "PBE0-D3(BJ)": 205.7, "r²SCAN-D4": 206.4, "ωB97M(2)": 192.3, "CCSD(T)": 190.6}, {"member": "Ti(NMe2)(OMe)3 (X = NMe2, dimethylamido)", "ωB97M-V": 178.1, "PBE0-D3(BJ)": 197.0, "r²SCAN-D4": 197.4, "ωB97M(2)": 186.7, "CCSD(T)": 186.8}, {"member": "Ti(NEtMe)(OMe)3 (X = NEtMe, ethylmethylamido)", "ωB97M-V": 158.9, "PBE0-D3(BJ)": 174.8, "r²SCAN-D4": 174.4, "ωB97M(2)": 168.0, "CCSD(T)": 170.9}, {"member": "Ti(NEt2)(OMe)3 (X = NEt2, diethylamido)", "ωB97M-V": 158.5, "PBE0-D3(BJ)": 174.4, "r²SCAN-D4": 173.4, "ωB97M(2)": 167.7, "CCSD(T)": 171.8}, {"member": "Ti(NiPr2)(OMe)3 (X = NiPr2, diisopropylamido)", "ωB97M-V": 156.4, "PBE0-D3(BJ)": 169.5, "r²SCAN-D4": 167.8, "ωB97M(2)": 166.0, "CCSD(T)": 172.1}, {"member": "Ti(OMe)4 (X = OMe, methoxo)", "ωB97M-V": 225.1, "PBE0-D3(BJ)": 241.2, "r²SCAN-D4": 247.1, "ωB97M(2)": 230.1, "CCSD(T)": 229.0}, {"member": "Ti(OMe)3(OEt) (X = OEt, ethoxo)", "ωB97M-V": 202.8, "PBE0-D3(BJ)": 216.3, "r²SCAN-D4": 220.5, "ωB97M(2)": 209.6, "CCSD(T)": 212.0}, {"member": "Ti(OMe)3(OiPr) (X = OiPr, isopropoxo)", "ωB97M-V": 190.6, "PBE0-D3(BJ)": 202.0, "r²SCAN-D4": 205.6, "ωB97M(2)": 198.9, "CCSD(T)": 203.1}], "agreement": {"margin": 4.0, "all methods": {"on_each_member's_sign": {"agree": 14, "disagree": 0}, "on_each_pair's_order": {"agree": 78, "disagree": 0, "too_close_to_tell": 13}}, "PBE0-D3(BJ) against ωB97M-V": {"on_each_member's_sign": {"agree": 14, "disagree": 0}, "on_each_pair's_order": {"agree": 84, "disagree": 0, "too_close_to_tell": 7}, "mean_difference": 15.8, "mean_absolute_difference_as_percent_of_the_mean_size": 10.2, "mean_absolute_difference_in_changes_between_members_as_percent_of_their_mean_size": 8.0}, "r²SCAN-D4 against ωB97M-V": {"on_each_member's_sign": {"agree": 14, "disagree": 0}, "on_each_pair's_order": {"agree": 85, "disagree": 0, "too_close_to_tell": 6}, "mean_difference": 14.8, "mean_absolute_difference_as_percent_of_the_mean_size": 9.5, "mean_absolute_difference_in_changes_between_members_as_percent_of_their_mean_size": 11.2}, "ωB97M(2) against ωB97M-V": {"on_each_member's_sign": {"agree": 14, "disagree": 0}, "on_each_pair's_order": {"agree": 85, "disagree": 0, "too_close_to_tell": 6}, "mean_difference": 5.96, "mean_absolute_difference_as_percent_of_the_mean_size": 3.9, "mean_absolute_difference_in_changes_between_members_as_percent_of_their_mean_size": 6.9}, "CCSD(T) against ωB97M-V": {"on_each_member's_sign": {"agree": 14, "disagree": 0}, "on_each_pair's_order": {"agree": 80, "disagree": 0, "too_close_to_tell": 11}, "mean_difference": 8.09, "mean_absolute_difference_as_percent_of_the_mean_size": 5.2, "mean_absolute_difference_in_changes_between_members_as_percent_of_their_mean_size": 11.0}}}, {"quantity": "the saddle point's enthalpy over the separate reactants at 298 K, in kJ/mol", "methods_and_checks": ["Single points, in Gaussian bases, on PBE0-D3(BJ) structures, with shared vibrational and spin–orbit terms. CCSD(T) is in a triple-zeta basis, with MP2's correction to quadruple zeta. A member may never have been made. The check that follows covers only the members that are marked as within it. A check on 9 measured activation energies (of β-hydride elimination from alkyls of B, Al and Ga, and of the decay of SiH4, Si2H6 and GeH4) missed its marks, as only 5 gave a saddle in PBE0. With ωB97M-V added for such saddles, 9 of the same cases give one, and ωB97M-V is off by a mean of 10 kJ/mol (6.3%), and most on Si2H6, whose saddle lies under its products. Its changes between like molecules are 83% off, and too few are clear for a verdict."], "members": [{"member": "TiEt(OMe)3 (X = Et)", "ωB97M-V": 154.1, "PBE0-D3(BJ)": 156.6, "r²SCAN-D4": 146.9, "ωB97M(2)": 153.9, "CCSD(T)": 152.4}, {"member": "Ti(nPr)(OMe)3 (X = nPr, propyl)", "ωB97M-V": 142.8, "PBE0-D3(BJ)": 144.2, "r²SCAN-D4": 134.7, "ωB97M(2)": 142.8, "CCSD(T)": 141.9}, {"member": "Ti(iPr)(OMe)3 (X = iPr, isopropyl)", "ωB97M-V": 147.4, "PBE0-D3(BJ)": 147.6, "r²SCAN-D4": 137.7, "ωB97M(2)": 147.4, "CCSD(T)": 147.6}, {"member": "Ti(tBu)(OMe)3 (X = tBu, tert-butyl)", "ωB97M-V": 154.6, "PBE0-D3(BJ)": 152.6, "r²SCAN-D4": 143.2, "ωB97M(2)": 155.0, "CCSD(T)": 156.4}, {"member": "Ti(vinyl)(OMe)3 (X = vinyl, vinyl)", "ωB97M-V": 201.3, "PBE0-D3(BJ)": 212.6, "r²SCAN-D4": 203.6, "ωB97M(2)": 200.3, "CCSD(T)": 200.6}, {"member": "Ti(NHMe)(OMe)3 (X = NHMe, methylamido)", "note": "In enthalpy the saddle lies below the separate products, so parting those takes more than this barrier.", "ωB97M-V": 182.7, "PBE0-D3(BJ)": 195.2, "r²SCAN-D4": 186.8, "ωB97M(2)": 185.4, "CCSD(T)": 183.8}, {"member": "Ti(NMe2)(OMe)3 (X = NMe2, dimethylamido)", "ωB97M-V": 184.6, "PBE0-D3(BJ)": 194.9, "r²SCAN-D4": 186.5, "ωB97M(2)": 188.5, "CCSD(T)": 187.1}, {"member": "Ti(NEtMe)(OMe)3 (X = NEtMe, ethylmethylamido)", "ωB97M-V": 170.4, "PBE0-D3(BJ)": 181.0, "r²SCAN-D4": 172.8, "ωB97M(2)": 175.1, "CCSD(T)": 175.0}, {"member": "Ti(NEt2)(OMe)3 (X = NEt2, diethylamido)", "ωB97M-V": 167.7, "PBE0-D3(BJ)": 178.3, "r²SCAN-D4": 169.3, "ωB97M(2)": 172.5, "CCSD(T)": 173.0}, {"member": "Ti(NiPr2)(OMe)3 (X = NiPr2, diisopropylamido)", "ωB97M-V": 167.6, "PBE0-D3(BJ)": 176.1, "r²SCAN-D4": 167.6, "ωB97M(2)": 172.5, "CCSD(T)": 173.7}, {"member": "Ti(OMe)4 (X = OMe, methoxo)", "note": "In enthalpy the saddle lies below the separate products, so parting those takes more than this barrier.", "ωB97M-V": 223.0, "PBE0-D3(BJ)": 231.3, "r²SCAN-D4": 228.2, "ωB97M(2)": 226.2, "CCSD(T)": 225.6}, {"member": "Ti(OMe)3(OEt) (X = OEt, ethoxo)", "note": "In enthalpy the saddle lies below the separate products, so parting those takes more than this barrier.", "ωB97M-V": 198.2, "PBE0-D3(BJ)": 208.7, "r²SCAN-D4": 203.3, "ωB97M(2)": 203.2, "CCSD(T)": 204.4}, {"member": "Ti(OMe)3(OiPr) (X = OiPr, isopropoxo)", "note": "In enthalpy the saddle lies below the separate products, so parting those takes more than this barrier.", "ωB97M-V": 179.9, "PBE0-D3(BJ)": 190.7, "r²SCAN-D4": 183.3, "ωB97M(2)": 186.6, "CCSD(T)": 188.7}], "agreement": {"margin": 4.0, "all methods": {"on_each_member's_sign": {"agree": 13, "disagree": 0}, "on_each_pair's_order": {"agree": 69, "disagree": 1, "too_close_to_tell": 8}}, "PBE0-D3(BJ) against ωB97M-V": {"on_each_member's_sign": {"agree": 13, "disagree": 0}, "on_each_pair's_order": {"agree": 70, "disagree": 0, "too_close_to_tell": 8}, "mean_difference": 7.35, "mean_absolute_difference_as_percent_of_the_mean_size": 4.4, "mean_absolute_difference_in_changes_between_members_as_percent_of_their_mean_size": 19.9}, "r²SCAN-D4 against ωB97M-V": {"on_each_member's_sign": {"agree": 13, "disagree": 0}, "on_each_pair's_order": {"agree": 69, "disagree": 0, "too_close_to_tell": 9}, "mean_difference": -0.8, "mean_absolute_difference_as_percent_of_the_mean_size": 2.7, "mean_absolute_difference_in_changes_between_members_as_percent_of_their_mean_size": 24.5}, "ωB97M(2) against ωB97M-V": {"on_each_member's_sign": {"agree": 13, "disagree": 0}, "on_each_pair's_order": {"agree": 70, "disagree": 0, "too_close_to_tell": 8}, "mean_difference": 2.7, "mean_absolute_difference_as_percent_of_the_mean_size": 1.6, "mean_absolute_difference_in_changes_between_members_as_percent_of_their_mean_size": 10.9}, "CCSD(T) against ωB97M-V": {"on_each_member's_sign": {"agree": 13, "disagree": 0}, "on_each_pair's_order": {"agree": 70, "disagree": 0, "too_close_to_tell": 8}, "mean_difference": 2.76, "mean_absolute_difference_as_percent_of_the_mean_size": 1.9, "mean_absolute_difference_in_changes_between_members_as_percent_of_their_mean_size": 14.0}}}]}